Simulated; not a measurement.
{"formula": "BaCaBr4", "space_group": "P2/c", "property": "relaxed structure and formation energy", "method": {"name": "r²SCAN+rVV10", "program": "dft"}, "notes": ["A learned potential took the relaxation's first steps, and DFT finished it. No distortion of lower symmetry was looked for, except any that an order of spins or orbitals brings, so the crystal may be unstable against one.", "The hull is built from a list of measured and predicted phases of these elements, in the same method. Most of those were relaxed by a learned potential and then loosely by DFT, which in a few left the potential's cell as it was.", "A label such as Br1 counts that element's sites, in the structure's order.", "The formation energy is relative to bcc Ba, fcc Ca and solid Br₂.", "Our list of phases has no other structure of this formula, so none was compared.", "The gap of a halide in r²SCAN+rVV10 is typically 25 to 35% too narrow, by our tests."], "values": {"formation_energy_eV_per_atom": -2.401, "energy_above_hull_meV_per_atom": 27, "cohesive_energy_eV_per_atom": 4.13, "band_gap_eV": 5.12, "gap_is_direct": true, "least_direct_gap_eV": 5.12, "density_g_per_cm3": 3.96, "volume_Å3_per_atom": 34.73, "magnetic_order": "none", "dimensions_of_bonding": 3, "is_polar": false, "nearest_neighbours_Å": {"Ca–Br": 2.82, "Ba–Br": 3.21}, "neighbours": {"Ba": "8 Br at 3.21 to 3.44 Å", "Ca": "6 Br (2 at 2.82, 2 at 2.92 and 2 at 2.99 Å)", "Br1": "1 Ca at 2.82 Å and 2 Ba at 3.21 and 3.26 Å", "Br2": "2 Ca at 2.92 and 2.99 Å (102° apart) and 2 Ba at 3.35 and 3.44 Å"}, "lowest_mixture_of_other_formulas": [{"formula": "BaBr2", "space_group": "Pnma", "share_of_atoms": 0.5, "formation_energy_eV_per_atom": -2.556, "structure_is_from": "the Materials Project"}, {"formula": "CaBr2", "space_group": "R-3m", "share_of_atoms": 0.5, "formation_energy_eV_per_atom": -2.298, "structure_is_from": "Alexandria"}], "energy_above_that_mixture_meV_per_atom": 27}, "structure": {"cell": {"a": 7.335, "b": 7.593, "c": 7.608, "beta": 100.41}, "sites": [["Ba", "2e", 0, 0.2311, 0.25], ["Ca", "2f", 0.5, 0.6703, 0.25], ["Br", "4g", 0.2549, 0.0631, 0.5971], ["Br", "4g", 0.2538, 0.4404, 0.9904]], "relaxed_in": "r²SCAN+rVV10", "before_relaxation": {"source": "a calculated one from the Alexandria database", "space_group": "P2/c", "cell": {"a": 7.466, "b": 7.78, "c": 7.696, "beta": 99.95}, "sites": [["Ba", "2e", 0, 0.2305, 0.25], ["Ca", "2f", 0.5, 0.6721, 0.25], ["Br", "4g", 0.2527, 0.0667, 0.5981], ["Br", "4g", 0.2572, 0.4437, 0.993]]}}, "notes_on_the_results": {"notes": ["Through its 8 Br, Ba shares edges with 4 Ba and 4 Ca, and corners with 4 Ca. Through its 6 Br, Ca shares edges with 4 Ba and 2 Ca, and corners with 4 Ba.", "The CaBr₂ in the mixture lies 7 meV per atom below a measured form, which is in space group Pnnm (COD 4031227).", "The relaxed crystal is itself among the listed phases, one from Alexandria.", "No moments survive from a start with parallel spins.", "The band gap is direct, at Γ. The valence bands are as high at the zone-boundary point k = (0, 0.5, 0), to within 0.01 eV. Here k is in the reciprocal axes of the conventional cell."], "on_the_method": {"known_error": "On compounds with a large volume per atom in our tests, it missed measured formation enthalpies by 0.06 eV per atom and volumes by 1.7% on average. Its competing phases and elements may have used any of our builds. Put on one zero, their energies agreed within 0.13 meV per atom in nine of ten, but about one magnetic run in fifty ended in another state."}}, "run_times": {"relaxation_and_ground_state": ["The learned potential PET-MAD, first guess at the structure, which DFT may not use (12 atoms): 18 s on 4 vCPUs (Intel Xeon).", "r²SCAN+rVV10 single point, 2 runs (12 atoms): 11 s (90 k-points) and 13 s (3×3×3 k-mesh, spin-polarised) on 4 vCPUs.", "r²SCAN+rVV10 relaxation (12 atoms, 3×3×3 k-mesh, 7 steps): 18 s on 4 vCPUs (Intel Xeon Platinum 8375C).", "r²SCAN+rVV10 single point with band energies (12 atoms, 3×3×3 k-mesh, bands at 81 k-points): 6 s on 16 vCPUs (Intel Xeon 6975P-C).", "r²SCAN+rVV10 single point with band energies (12 atoms, 3×3×3 k-mesh, bands at 19 k-points): 10 s on 4 vCPUs (AMD EPYC).", "Together these used 6.3 vCPU-minutes."]}}